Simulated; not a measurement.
{"formula": "KLiNp2Br8", "space_group": "P-1", "property": "electric field gradients and quadrupole couplings", "method": {"name": "r²SCAN+U (U = 1 eV on Np)", "program": "dft", "known_error": "In our tests on 74 crystals, none a known magnet or with a U, 83 quadrupole couplings lay typically 10% from the measured ones, but small ones can be far off, and in four salts with nearly degenerate d orbitals Fe's Mössbauer splittings were mostly 1.6 to 3 times too large."}, "notes": ["The gradients are for atoms at rest. Vzz is the tensor's principal value of largest size. A coupling is the size of eQVzz/h, for the isotope's tabulated quadrupole moment Q (Stone, IAEA, INDC(NDS)-0833, 2021). A site's number counts its element's sites in the structure's order.", "Spin–orbit coupling is left out, which can move the gradients at and beside Np. In our tests it moved some heavy elements' by next to nothing, and Bi's in Bi₂Se₃ by over half.", "The gradients are those of the magnetic state, whose order, uneven filling of the orbitals or slight distortion can give a site a gradient or an asymmetry that the structure's symmetry forbids. Where it makes a site's atoms differ, the largest is given. An NQR line leaves out the hyperfine field of that order, which would split it.", "The remaining notes are on the crystal's structure and ground state.", "The ground state's moments on neptunium are the spins alone, without the orbital moments that spin–orbit coupling brings. The real moments on neptunium, and their order, may be quite different, or they may vanish.", "With spin–orbit coupling a gap in r²SCAN+U is usually too narrow, so it needn't be nearer the real one than the gap without.", "r²SCAN+U can choose the wrong magnetic order, or give one to a crystal that really has none."], "caution": "The crystal's structure or ground state is in some doubt; see the notes after the results.", "structure": {"cell": {"a": 6.775, "b": 7.088, "c": 8.939, "alpha": 90.49, "beta": 90.76, "gamma": 94.46}, "sites": [["K", "1a", 0, 0, 0], ["Li", "1b", 0, 0, 0.5], ["Np", "2i", 0.4994, 0.4992, 0.2583], ["Br", "2i", 0.2358, 0.1659, 0.287], ["Br", "2i", 0.2394, 0.1639, 0.721], ["Br", "2i", 0.2682, 0.6562, 0.4989], ["Br", "2i", 0.2789, 0.6401, 0.9987]], "relaxed_in": "r²SCAN+U (U = 1 eV on Np)", "starting_structure": "a calculated one from the Alexandria database"}, "values": {"sites": {"K": {"Vzz_1e21_V_per_m2": -1.39, "asymmetry": 0.76, "isotope": "39K", "quadrupole_coupling_size_MHz": 2.03, "highest_NQR_line_MHz": 1.11}, "Li": {"Vzz_1e21_V_per_m2": 0.113, "asymmetry": 0.3, "isotope": "7Li", "quadrupole_coupling_size_MHz": 0.109, "highest_NQR_line_MHz": 0.055}, "Np": {"Vzz_1e21_V_per_m2": null}, "Br1": {"Vzz_1e21_V_per_m2": 9.91, "asymmetry": 0.41, "Vzz_axis": "at 30° to its shortest bond (to Li)", "isotope": "79Br", "quadrupole_coupling_size_MHz": 74.0, "highest_NQR_line_MHz": 38.0}, "Br2": {"Vzz_1e21_V_per_m2": 9.81, "asymmetry": 0.39, "Vzz_axis": "at 29° to its shortest bond (to Li)", "isotope": "79Br", "quadrupole_coupling_size_MHz": 73.3, "highest_NQR_line_MHz": 37.6}, "Br3": {"Vzz_1e21_V_per_m2": -15.1, "asymmetry": 0.02, "Vzz_axis": "at 88° to its shortest bond (to Np)", "isotope": "79Br", "quadrupole_coupling_size_MHz": 113, "highest_NQR_line_MHz": 56.3}, "Br4": {"Vzz_1e21_V_per_m2": -10.1, "asymmetry": 0.57, "Vzz_axis": "at 87° to its shortest bond (to Np)", "isotope": "79Br", "quadrupole_coupling_size_MHz": 75.5, "highest_NQR_line_MHz": 39.7}}}, "ground_state": {"method": "r²SCAN+U", "program": "dft", "energy_above_hull_meV_per_atom": 68, "magnetic_order": "ferromagnetic", "kind_of_order_is_decided_in_this_method": false}, "notes_on_the_results": {"notes": ["In 10²¹ V/m², Vzz comes out as +20.9 (asymmetry 0.80) at Np. That isn't given as a value, since the f shell may be partly filled, and this calculation can't be relied on for which of its orbitals are filled.", "By Löwdin's projections, Br1's p orbital along the axis of Vzz holds 1.78 electrons, and the two across it 1.88 each on average; Br3's p orbital along the axis of Vzz holds 1.87 electrons, and the two across it 1.75 each on average; Br4's p orbital along the axis of Vzz holds 1.87 electrons, and the two across it 1.77 each on average. These counts move charge from anions to cations, so they compare only between sites with like neighbours, and to about 0.03 electron. In our tests an imbalance of under 0.2 electron followed the gradient poorly.", "The remaining notes are on the crystal's structure and ground state.", "The magnetic order is undecided, since the lowest states are too close to rank with confidence.", "The electrons with a U may settle in several states, and this is the lowest that a search found in this cell. An order of f orbitals can distort a crystal far more here than it really does."]}, "run_times": {"this_property": ["r²SCAN+U single point with electric field gradients (12 atoms, 128 k-points, spin-polarised): 3.5 min on 16 vCPUs (Intel Xeon).", "r²SCAN+U single point (12 atoms, 128 k-points, spin-polarised): 87 s on 16 vCPUs (Intel Xeon).", "Together these used 79 vCPU-minutes."]}}